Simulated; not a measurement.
{"formula": "Sr2Ni2Ir", "space_group": "C2/c", "property": "orbital make-up of the electronic states", "method": {"name": "r²SCAN, with Löwdin's projections of the states", "program": "our DFT code", "known_error": "In our tests on 61 crystals, our DFT code and VASP agreed within 0.05 eV on a centre and 1 point on a share nine times in ten, but another choice of orbitals often changes a share by 10 to 60% of itself, and typically moves a centre by 0.1 eV, or by 0.3 for an early metal's d and 0.7 for a metal's p."}, "notes": ["Our DFT code projects the states on free atoms' orbitals, made orthogonal by Löwdin's method, and our own script averages over energy, so counts and shares are approximate.", "A shell's centre is the mean energy of the middle 80% of its filled states, over all its element's atoms, and its marks are the means around their 10% and 90% points. Its count includes its share of the bonds, so a formally empty shell has one too.", "Energies are from the Fermi level, and states are counted down to −12 eV. A shell may have gaps between its marks, so its centre is a mean and needn't be a level. Weight in a distant band can pull a mark far out, and the centre too.", "Densities of states are of both spins, and are converged to about 5%, except beside narrow peaks and in dips. Those at the Fermi level are averaged over about 0.1 eV, so beside a steep edge they take in its tail.", "The rest of the states lies in shells that aren't named, such as most elements' outer s, or in no orbital, as between the atoms. Most metals' empty p shells aren't projected on, so their neighbours' counts and shares take in part of that weight.", "The empty d shell of Sr is projected on for the shares, and not for the counts.", "The d shell of Sr is wide enough to take in part of the neighbours' states, so its weight at the Fermi level can be too high.", "These states are calculated without spin–orbit coupling, which would split Ir 5d."], "structure": {"cell": {"a": 9.57, "b": 5.717, "c": 8.149, "beta": 100.42}, "sites": [["Sr", "8f", 0.1552, 0.1038, 0.158], ["Ni", "8f", 0.1037, 0.392, 0.502], ["Ir", "4e", 0, 0.5892, 0.25]], "relaxed_in": "r²SCAN", "starting_structure": "a calculated one from the Alexandria database"}, "values": {"filled_shells": {"Ni 3d": {"electrons_per_atom": 9.0, "centre_eV": -1.66, "lower_mark_eV": -3.3, "upper_mark_eV": -0.7}, "Ir 5d": {"electrons_per_atom": 8.4, "centre_eV": -2.62, "lower_mark_eV": -4.0, "upper_mark_eV": -0.7}}, "states_at_the_fermi_level_per_eV_per_atom": 0.51, "mean_states_per_eV_per_atom_in_ranges_from_the_fermi_level": {"−1.5 to 0 eV": 1.72, "−0.3 to 0 eV": 0.54, "0 to 0.3 eV": 0.56, "0 to 1.5 eV": 0.62}, "shares_at_the_fermi_level_percent": {"Ni 3d": 42, "Ir 5d": 24, "Sr 4d": 16, "the rest": 18}, "states_at_the_fermi_level_per_eV_per_atom_of_its_element": {"Sr 4d": 0.21, "Ni 3d": 0.54, "Ir 5d": 0.62}}, "ground_state": {"method": "r²SCAN", "program": "our DFT code", "energy_above_hull_meV_per_atom": 68, "magnetic_order": "none"}, "notes_on_the_results": {"notes": ["Within 1.5 eV of the Fermi level the density of states, per eV and atom and averaged over about 0.1 eV, is highest (2.95) at −1.05 eV. It stays above half of that from −2.03 to −0.78 eV, which reaches beyond those 1.5 eV. Within 1.5 eV of the Fermi level it is lowest (0.48) at +0.35 eV.", "The remaining notes are on the crystal's structure and ground state.", "Another structure of this formula, one from Alexandria in space group Immm, lies 22 meV per atom below the crystal."]}, "run_times": {"this_property": ["Our DFT code, r²SCAN single point with density of states, 2 runs (10 atoms, 245 k-points, 1,568-point k-mesh for the density of states): 34 to 44 s each on 16 vCPUs (AMD EPYC).", "Of these, the runs added for the analysis of the shells (methods run: r²SCAN) used 9.1 vCPU-minutes.", "Of these, the runs added for the analysis of the Fermi level (methods run: r²SCAN) used 12 vCPU-minutes.", "A calculation may also rest on runs that weren't added for it."]}}